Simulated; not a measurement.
{"formula": "C6H9ClN4O5", "space_group": "P-1", "property": "electric field gradients and quadrupole couplings", "method": {"name": "r²SCAN+rVV10", "program": "dft", "known_error": "In our tests on 74 crystals, 83 quadrupole couplings of various elements lay typically 10% from the measured ones, and within 25% four times in five, though small ones can be far off."}, "notes": ["The gradients are for atoms at rest. Vzz is the tensor's principal value of largest size. A coupling is the size of eQVzz/h, for the isotope's tabulated quadrupole moment Q (Stone, IAEA, INDC(NDS)-0833, 2021). A site's number counts its element's sites in the structure's order.", "Our tests had no ²H, and no ¹⁴N in a molecule. Where water or a CH₃, NH₃ or NH₄ group turns, a measured coupling is an average, and can be far smaller.", "The remaining notes are on the crystal's structure and ground state.", "In a crystal of molecules, the gap in r²SCAN+rVV10 was typically 35 to 45% narrower than by G₀W₀ in our tests."], "caution": "Some of these results are doubtful; see the notes after them.", "values": {"sites": {"C1": {"Vzz_1e21_V_per_m2": 0.84, "asymmetry": 0.78}, "C2": {"Vzz_1e21_V_per_m2": -2.31, "asymmetry": 0.14}, "C3": {"Vzz_1e21_V_per_m2": -1.89, "asymmetry": 0.77}, "C4": {"Vzz_1e21_V_per_m2": 1.28, "asymmetry": 0.05}, "C5": {"Vzz_1e21_V_per_m2": -2.72, "asymmetry": 0.32}, "C6": {"Vzz_1e21_V_per_m2": -2.61, "asymmetry": 0.24}, "H1": {"Vzz_1e21_V_per_m2": 2.91, "asymmetry": 0.09, "isotope": "2H", "quadrupole_coupling_size_MHz": 0.201, "highest_NQR_line_MHz": 0.155}, "H2": {"Vzz_1e21_V_per_m2": 2.91, "asymmetry": 0.08, "isotope": "2H", "quadrupole_coupling_size_MHz": 0.201, "highest_NQR_line_MHz": 0.155}, "H3": {"Vzz_1e21_V_per_m2": 3.89, "asymmetry": 0.12, "isotope": "2H", "quadrupole_coupling_size_MHz": 0.269, "highest_NQR_line_MHz": 0.21}, "H4": {"Vzz_1e21_V_per_m2": 2.86, "asymmetry": 0.07, "isotope": "2H", "quadrupole_coupling_size_MHz": 0.198, "highest_NQR_line_MHz": 0.152}, "H5": {"Vzz_1e21_V_per_m2": 2.89, "asymmetry": 0.08, "isotope": "2H", "quadrupole_coupling_size_MHz": 0.199, "highest_NQR_line_MHz": 0.153}, "H6": {"Vzz_1e21_V_per_m2": 3.8, "asymmetry": 0.12, "isotope": "2H", "quadrupole_coupling_size_MHz": 0.263, "highest_NQR_line_MHz": 0.205}, "H7": {"Vzz_1e21_V_per_m2": 3.28, "asymmetry": 0.16, "isotope": "2H", "quadrupole_coupling_size_MHz": 0.227, "highest_NQR_line_MHz": 0.179}, "H8": {"Vzz_1e21_V_per_m2": 2.03, "asymmetry": 0.21, "isotope": "2H", "quadrupole_coupling_size_MHz": 0.141, "highest_NQR_line_MHz": 0.113}, "H9": {"Vzz_1e21_V_per_m2": 1.66, "asymmetry": 0.31, "isotope": "2H", "quadrupole_coupling_size_MHz": 0.115, "highest_NQR_line_MHz": 0.095}, "O1": {"Vzz_1e21_V_per_m2": 19.7, "asymmetry": 0.07, "isotope": "17O", "quadrupole_coupling_size_MHz": 12.2, "highest_NQR_line_MHz": 3.66}, "O2": {"Vzz_1e21_V_per_m2": 19.8, "asymmetry": 0.05, "isotope": "17O", "quadrupole_coupling_size_MHz": 12.2, "highest_NQR_line_MHz": 3.67}, "O3": {"Vzz_1e21_V_per_m2": -14.8, "asymmetry": 0.75, "isotope": "17O", "quadrupole_coupling_size_MHz": 9.15, "highest_NQR_line_MHz": 2.52}, "O4": {"Vzz_1e21_V_per_m2": 19.4, "asymmetry": 0.03, "isotope": "17O", "quadrupole_coupling_size_MHz": 12.0, "highest_NQR_line_MHz": 3.6}, "O5": {"Vzz_1e21_V_per_m2": 19.6, "asymmetry": 0.02, "isotope": "17O", "quadrupole_coupling_size_MHz": 12.1, "highest_NQR_line_MHz": 3.64}, "N1": {"Vzz_1e21_V_per_m2": -5.75, "asymmetry": 0.93, "isotope": "14N", "quadrupole_coupling_size_MHz": 2.84, "highest_NQR_line_MHz": 2.79}, "N2": {"Vzz_1e21_V_per_m2": 7.8, "asymmetry": 0.86, "isotope": "14N", "quadrupole_coupling_size_MHz": 3.86, "highest_NQR_line_MHz": 3.72}, "N3": {"Vzz_1e21_V_per_m2": 6.96, "asymmetry": 0.46, "isotope": "14N", "quadrupole_coupling_size_MHz": 3.44, "highest_NQR_line_MHz": 2.97}, "N4": {"Vzz_1e21_V_per_m2": 7.17, "asymmetry": 0.53, "isotope": "14N", "quadrupole_coupling_size_MHz": 3.54, "highest_NQR_line_MHz": 3.12}, "Cl": {"Vzz_1e21_V_per_m2": -0.76, "asymmetry": 0.9, "Vzz_axis": "towards a neighbouring O", "isotope": "35Cl", "quadrupole_coupling_size_MHz": 1.5, "highest_NQR_line_MHz": 0.845}}}, "structure": {"cell": {"a": 7.946, "b": 7.418, "c": 9.053, "alpha": 76.61, "beta": 73.7, "gamma": 67.2}, "sites": [["C", "2i", -0.0232, 0.2517, 0.0207], ["C", "2i", 0.0774, 0.2492, 0.868], ["C", "2i", 0.0946, 0.0941, 0.106], ["C", "2i", 0.2066, 0.6099, 0.9247], ["C", "2i", 0.3001, 0.4339, 0.0098], ["C", "2i", 0.3267, 0.616, 0.7792], ["H", "2i", 0.044, 0.3416, 0.7617], ["H", "2i", 0.0702, 0.041, 0.2288], ["H", "2i", 0.1174, 0.6815, 0.4727], ["H", "2i", 0.2591, 0.3679, 0.1268], ["H", "2i", 0.316, 0.7251, 0.6772], ["H", "2i", 0.2099, 0.8393, 0.4506], ["H", "2i", 0.3465, 0.056, 0.7774], ["H", "2i", 0.4028, 0.5999, 0.3075], ["H", "2i", 0.4296, 0.7931, 0.0544], ["O", "2i", 0.1065, 0.3449, 0.3896], ["O", "2i", 0.2125, 0.0347, 0.5431], ["O", "2i", 0.2122, 0.7322, 0.4044], ["O", "2i", 0.3539, 0.2715, 0.5163], ["O", "2i", 0.401, 0.1126, 0.3009], ["N", "2i", 0.2403, 0.1, 0.8693], ["N", "2i", 0.2548, 1.0033, 1.0132], ["N", "2i", 0.4627, 0.3433, 0.9198], ["N", "2i", 0.479, 0.4535, 0.7802], ["Cl", "2i", 0.2703, 0.1911, 0.4377]], "relaxed_in": "r²SCAN+rVV10", "starting_structure": "a measured one from the Crystallography Open Database"}, "ground_state": {"method": "r²SCAN+rVV10", "program": "dft", "energy_above_hull_meV_per_atom": 537, "magnetic_order": "none"}, "notes_on_the_results": {"notes": ["By Löwdin's projections, Cl's p orbital along the axis of Vzz holds 1.00 electrons, and the two across it 1.01 each on average. These counts move charge from anions to cations, so they compare only between sites with like neighbours, and to about 0.03 electron. In our tests an imbalance of under 0.2 electron followed the gradient poorly.", "Where the asymmetry is near 1, Vzz's sign and axis say little.", "The remaining notes are on the crystal's structure and ground state.", "The crystal's relaxation moved far from the starting structure.", "Its volume ends 7% smaller and its cell's c ends 8% shorter than in the measured structure from which it began. The calculation leaves out thermal and zero-point expansion."]}, "run_times": {"this_property": ["r²SCAN+rVV10 single point with electric field gradients (50 atoms, 100 k-points): 25 s on 16 vCPUs (AMD EPYC).", "r²SCAN+rVV10 single point (50 atoms, 100 k-points): 39 s on 16 vCPUs (AMD EPYC).", "Together these used 17 vCPU-minutes."]}}